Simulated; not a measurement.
{"formula": "CaCoPoO5", "space_group": "C2/c", "property": "altermagnetism and spin splitting", "method": {"name": "r²SCAN+U (U = 2.3 eV on Co)", "program": "dft", "known_error": "Its classing of a given order agreed with a second analysis for all 137 antiferromagnets in our tests, so it is as sure as the calculated order and structure."}, "notes": ["In the calculated order, spins are opposed in all of the Co–Co pairs at 4.10 Å and in none at 5.22 Å. The real crystal's pattern can be another.", "The values leave out spin–orbit coupling.", "The remaining notes are on the crystal's structure and ground state.", "Nearly all the compounds of Po from which the hull is built are copies of like elements' compounds, so a missing competing phase is likelier than usual.", "Without spin–orbit coupling, the gap in r²SCAN+U of a compound of Pb, Bi or Po can be far wider than the real one, as it is in PbTe and Bi₂Te₃.", "r²SCAN+U can choose the wrong magnetic order, or give one to a crystal that really has none."], "caution": "The crystal's structure or ground state is in some doubt; see the notes after the results.", "structure": {"cell": {"a": 6.837, "b": 9.443, "c": 7.652, "beta": 114.64}, "sites": [["Ca", "4e", 0, 0.3377, 0.25], ["Co", "4e", 0, 0.688, 0.25], ["Po", "4a", 0, 0, 0], ["O", "4e", 0, 0.0876, 0.25], ["O", "8f", 0.1146, 0.1973, 0.6075], ["O", "8f", 0.1856, 0.4511, 0.9243]], "relaxed_in": "r²SCAN+U (U = 2.3 eV on Co)", "starting_structure": "a guess, made by putting other elements into another crystal's structure, with its cell estimated from like compounds, by learned potentials and a fit to DFT's volumes"}, "values": {"is_altermagnet": false, "largest_spin_moment_within_a_sphere_μB": 2.44}, "ground_state": {"method": "r²SCAN+U", "program": "dft", "energy_above_hull_meV_per_atom": 106, "magnetic_order": "antiferromagnetic"}, "notes_on_the_results": {"notes": ["It isn't an altermagnet, since a translation takes one spin's atoms to the other's, which makes the two spins' bands the same at every k-point. None of the orders that were searched is one.", "The remaining notes are on the crystal's structure and ground state.", "The ground state's band edges weren't searched for again with spin–orbit coupling, so its gap with that may be too wide."]}}